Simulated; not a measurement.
{"formula": "C16H12N2", "space_group": "P2_1/c", "property": "spin–orbit splittings at the band edges", "method": {"name": "r²SCAN with spin–orbit coupling", "program": "dft", "known_error": "In our tests on 11 semiconductors with no atom heavier than tellurium, r²SCAN's split-off energies were typically 5% under the measured ones (in Carrier and Wei, arXiv:cond-mat/0403409), while its gaps are usually too narrow, and its spin splittings have had only one test against measurement (Sakano et al., arXiv:1205.3005)."}, "notes": ["The bands, and so the gap, were made self-consistent with spin–orbit coupling, with no atom moved.", "The crystal has an inversion, which with time reversal keeps every level twofold, so no band's spins are split.", "Coordinates of k are in the reciprocal axes of the conventional cell.", "The remaining notes are on the crystal's structure and ground state.", "In a crystal of molecules, the gap in r²SCAN+rVV10 was typically 35 to 45% narrower than by G₀W₀ in our tests."], "structure": {"cell": {"a": 3.825, "b": 15.238, "c": 9.082, "beta": 100.8}, "sites": [["C", "4e", 0.0067, 0.0372, 0.2041], ["C", "4e", 0.0497, 0.6176, 0.7679], ["C", "4e", 0.0861, 0.0498, 0.8286], ["C", "4e", 0.243, 0.059, 0.3357], ["C", "4e", 0.2861, 0.5984, 0.9012], ["C", "4e", 0.351, 0.7418, 0.4765], ["C", "4e", 0.3809, 0.51, 0.9337], ["C", "4e", 0.4427, 0.664, 0.0086], ["H", "4e", 0.0283, 0.1849, 0.76], ["H", "4e", 0.0631, 0.7321, 0.4569], ["H", "4e", 0.1039, 0.5894, 0.3714], ["H", "4e", 0.2713, 0.0647, 0.9313], ["H", "4e", 0.4407, 0.7199, 0.3747], ["H", "4e", 0.4728, 0.7015, 0.571], ["N", "4e", 0.3354, 0.1453, 0.3672]], "relaxed_in": "r²SCAN+rVV10", "starting_structure": "a measured one from the Crystallography Open Database"}, "values": {"r²SCAN_gap_without_the_coupling_eV": 2.42, "r²SCAN_gap_with_the_coupling_eV": 2.42, "valence_top_at": "near k = (0, 0, 0.33)", "conduction_bottom_at": "Γ", "valence_spin_splitting_meV": 0, "valence_spin_splitting_coefficient_α_eV_Å": 0, "conduction_spin_splitting_meV": 0, "conduction_spin_splitting_coefficient_α_eV_Å": 0}, "ground_state": {"method": "r²SCAN+rVV10", "program": "dft", "energy_above_hull_meV_per_atom": 139, "magnetic_order": "none"}, "notes_on_the_results": {"notes": ["Without the coupling, neither edge is a threefold level that lies clear of the other bands, so no split-off energy is given.", "The remaining notes are on the crystal's structure and ground state.", "Its volume ends 7% smaller than in the measured structure from which it began. The calculation leaves out thermal and zero-point expansion."]}, "run_times": {"this_property": ["r²SCAN single point, 2 runs (60 atoms): 9 s (20 k-points) and 21 s (80 k-points) on 16 vCPUs (Intel Xeon).", "r²SCAN single point with band energies, 2 runs (60 atoms, 20 k-points): 16 s (bands at 21 k-points) and 23 s (bands at 58 k-points) on 16 vCPUs (Intel Xeon).", "r²SCAN+SOC single point with band energies (60 atoms, 20 k-points, with a search for the band edges over many further k-points): 20 s on 16 vCPUs (Intel Xeon).", "Together these used 24 vCPU-minutes."]}}